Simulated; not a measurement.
{"formula": "Yb2Ge", "space_group": "Pnma", "property": "surface energy and work function", "of": {"face": "(1 0 0)", "terminations": ["Yb, with Yb at 0.36 Å beneath it as cut", "Yb, with 2 Ge at 0.70 Å beneath it as cut"]}, "method": {"name": "r²SCAN on a slab", "program": "dft", "known_error": "In our r²SCAN tests, work functions were 0.2 eV too low on average and up to 0.7 (37 faces of 16 crystals), and five elements' mean surface energies within 21% of measurement; compounds' are untested."}, "notes": ["The surface stress is rough: in our test on one face of a metal, it went from 0.8 to 1.9 N/m with the mesh and the thickness.", "The cut breaks 23.7 Yb–Yb (3.46 to 3.86 Å) and 16.6 Yb–Ge (3.00 to 3.44 Å) bonds per nm², for the two new faces together.", "The slab's two sides differ, so its energy and stress are their means, and any pair of numbers is in the order of the terminations.", "The slab is bare and stoichiometric. A learned potential (PET-OMat) chose its cut and starting positions, from which r²SCAN relaxed it, with its middle held. A reconstruction may have been missed, and no other thickness was tried.", "The values leave out spin–orbit coupling.", "The remaining notes are on the crystal's structure and ground state.", "r²SCAN binds trivalent Yb too weakly, by about 0.6 eV for each Yb atom beyond its usual error, and divalent YbCl₂ by 0.4, in our tests against measurement. It also puts Yb's filled 4f levels too high, which narrows the gap of a compound of divalent Yb or closes it."], "caution": "The crystal's structure or ground state is in some doubt; see the notes after the results.", "structure": {"cell": {"a": 7.314, "b": 4.703, "c": 8.976}, "sites": [["Yb", "4c", 0.0246, 0.25, 0.1816], ["Yb", "4c", 0.1543, 0.25, 0.5725], ["Ge", "4c", 0.2463, 0.25, 0.8907]], "relaxed_in": "r²SCAN", "starting_structure": "a measured one from the Crystallography Open Database", "slab": {"atoms": 24, "thickness_A": 14.6, "surface_cell": {"a": 4.7, "b": 8.98, "gamma": 90.0}}}, "values": {"mean_surface_energy_J_per_m2": 0.97, "work_function_eV": [3.1, 2.82], "mean_tensile_surface_stress_averaged_over_directions_N_per_m": 1.3, "outer_atoms_move_out_from_slab_middle_A": [{"Yb": 0.1}, {"Yb": 0.15}]}, "ground_state": {"method": "r²SCAN", "program": "dft", "energy_above_hull_meV_per_atom": 0, "magnetic_order": "none"}, "notes_on_the_results": {"notes": ["The remaining notes are on the crystal's structure and ground state.", "Its volume ends 6% smaller than in the measured structure from which it began, which is beyond the usual error.", "Learned potentials relaxed some other structures of this formula and put them higher, and DFT didn't calculate them, so one may still be lower.", "Spin–orbit coupling takes the ground state's density of states at the Fermi level from 0.42 to 3.97 per eV per atom. So large a change may come from a sharp peak, and is then unreliable."]}, "run_times": {"this_property": ["The learned potential PET-OMat, first guess at the structure, which DFT may not use (12 atoms): 14 s on 4 vCPUs (AMD EPYC).", "The learned potential PET-OMat, screening and relaxations of candidate slabs, 3 runs (at most 112 atoms): from 35 s (1 face) to 2.7 min (13 faces) on 16 vCPUs (Intel Xeon), summing to 4.0 min.", "r²SCAN relaxation in a fixed cell, 4 runs (cell with vacuum): from 45 s (24 atoms, 40 k-points, 5 steps) to 3.1 min (24 atoms, 40 k-points, 6 steps) on 16 vCPUs, summing to 7.3 min.", "r²SCAN single point, 7 runs: from 43 s (12 atoms, 756 k-points) to 2.2 min (48 atoms, 35 k-points, cell with vacuum) on 16 vCPUs (Intel Xeon), summing to 9.6 min.", "Together these used 5.6 vCPU-hours.", "These runs were for 4 cuts of its faces together."]}}